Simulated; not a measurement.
{"formula": "AgInSe2", "space_group": "I-42d", "property": "relaxed structure and ground state", "method": {"name": "r²SCAN0", "program": "dft", "in_general": "The crystal is relaxed with density functional theory in a plane-wave PAW code, using r²SCAN0, a hybrid of r²SCAN with a quarter of exact exchange, with spin. DFT starts from a learned potential's guess (PET-MAD or PET-OMat) where that lies near the starting structure, and from the starting structure too where the guess goes far. A few collinear magnetic orders are tried wherever a moment survives, and the relaxation keeps the starting symmetry unless such an order lowers it. All this is at 0 K, for perfectly ordered crystals, without zero-point energy, spin–orbit coupling, a Hubbard U or long-range dispersion forces. Here r²SCAN relaxes each crystal first and searches its magnetic orders. r²SCAN0 then relaxes it again on a coarser k-mesh, and its energy is corrected to the usual mesh by the change that r²SCAN shows between the two. In HSE06, where we tested it, that leaves an error of about 2 meV per atom in an insulator, and up to 20 in a metal. Where both functionals give a crystal no moments and a gap of over 0.15 eV, and r²SCAN shows that the coarser mesh displaces its structure, that is corrected in the same way.", "caveats": ["r²SCAN0 is meant for wide gaps. In our tests, those that it put under 5 eV were 0.8 eV too wide on average."]}, "structure": {"cell": {"a": 6.145, "c": 11.788}, "sites": [["Ag", "4a", 0, 0, 0], ["In", "4b", 0, 0, 0.5], ["Se", "8d", 0.2613, 0.25, 0.125]], "relaxed_in": "r²SCAN0", "starting_structure": "a measured one from the Crystallography Open Database", "before_relaxation": {"space_group": "I-42d", "cell": {"a": 6.104, "c": 11.712}, "sites": [["Ag", "4a", 0, 0, 0], ["In", "4b", 0, 0, 0.5], ["Se", "8d", 0.2585, 0.25, 0.125]]}}, "values": {"volume_Å3_per_atom": 27.82, "density_g_per_cm3": 5.68, "formation_energy_eV_per_atom": -0.648, "band_gap_eV": 1.88, "least_direct_gap_eV": 1.88, "magnetic_order": "none"}, "measured": ["Measured at an unlisted temperature: a = 6.104 Å and c = 11.712 Å (Japanese Journal of Applied Physics 19, 85, 1980; COD 1509409). The relaxed volume is 2.0% larger. In the measured cell, the relaxed fractional coordinates put every atom within 0.02 Å of its measured place."], "notes_on_the_results": {"notes": ["Relaxed AgInSe₂: space group I-42d, 8 atoms in the primitive cell, 27.82 Å³ per atom, 5.68 g/cm³", "Neighbours: Ag has 4 Se at 2.67 Å [AgSe₄ tetrahedron]. In has 4 Se at 2.59 Å [InSe₄ tetrahedron]. Se has 2 In at 2.59 Å and 2 Ag at 2.67 Å.", "Formation energy: −0.648 eV per atom, from fcc Ag (space group Fm-3m), tetragonal In (space group I4/mmm) and trigonal Se (space group P3_121).", "Magnetism: no moments. No lower state with moments came from a search in r²SCAN, or from a start with high spins in r²SCAN0.", "r²SCAN had relaxed the crystal to 28.09 Å³ per atom.", "Band gap (r²SCAN0): 1.88 eV, direct, at Γ. On this structure r²SCAN's gap is 0.48 eV, and direct. r²SCAN0 is meant for wide gaps. In our tests, those that it put under 5 eV were 0.8 eV too wide on average."]}, "run_times": {"this_calculation": ["r²SCAN single point, 7 runs (8 atoms): from 7 s (75 k-points, light settings) to 30 s (75 k-points, spin-polarised) on 4 vCPUs (Intel Xeon), summing to 2.2 min.", "r²SCAN relaxation (8 atoms, 75 k-points, 4 steps): 41 s on 4 vCPUs (Intel Xeon).", "r²SCAN0 single point, 5 runs (8 atoms): from 29 s (75 k-points) to 5.0 min (32 k-points, spin-polarised) on 16 vCPUs, summing to 7.4 min.", "PBEsol+U single point (8 atoms, 16 k-points, spin-polarised): 9 s on 4 vCPUs (Intel Xeon).", "r²SCAN0 relaxation (8 atoms, 32 k-points, 5 steps): 1.7 min on 16 vCPUs (AMD EPYC).", "r²SCAN single point with band energies, 2 runs (8 atoms, 5×5×5 k-mesh): 17 s (bands at 3 k-points) and 41 s (bands at 70 k-points) on 4 vCPUs (Intel Xeon).", "Together these used 2.7 vCPU-hours."]}}